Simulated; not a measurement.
{"formula": "Y2MgRh4Ga3", "space_group": "P-4m2", "property": "plasma frequency and Fermi velocity", "method": {"name": "r²SCAN", "program": "The DFT code and BoltzTraP2 26.3.1", "known_error": "In our tests on 28 metals, its plasma frequencies missed the measured ones by 13% in the median and were mostly too high, most of all in the magnets Fe and FeSn, at 1.7 and 2.6 times the measured."}, "notes": ["BoltzTraP2 interpolated the bands from 126 irreducible k-points. The sums over the Fermi surface are at 300 K, without spin–orbit coupling. The plasma frequency is Drude's, unscreened. All electrons are taken to have one mean free path λ, which isn't calculated. Correlations that make electrons heavier are left out."], "structure": {"cell": {"a": 4.185, "c": 10.285}, "sites": [["Y", "2g", 0, 0.5, 0.2669], ["Mg", "1a", 0, 0, 0], ["Rh", "1c", 0.5, 0.5, 0.5], ["Rh", "1d", 0, 0, 0.5], ["Rh", "2g", 0, 0.5, 0.8598], ["Ga", "1b", 0.5, 0.5, 0], ["Ga", "2g", 0, 0.5, 0.624]], "relaxed_in": "r²SCAN", "starting_structure": "a calculated one from the Alexandria database"}, "values": {"plasma_frequency_eV": 3.98, "rms_fermi_velocity_1e5_m_per_s": 4.91, "resistivity_times_mean_free_path_1e-16_ohm_m2": 15.6, "lowest_plasma_frequency_eV": 3.53, "highest_plasma_frequency_eV": 4.19, "resistivity_times_mean_free_path_along_best_axis_1e-16_ohm_m2": 13.9, "resistivity_times_mean_free_path_along_worst_axis_1e-16_ohm_m2": 20.8}, "ground_state": {"method": "r²SCAN", "program": "dft", "energy_above_hull_meV_per_atom": 48, "magnetic_order": "none"}, "notes_on_the_results": {"notes": ["The plasma frequency is 4.19 eV in the ab plane and 3.53 along c, with a root mean square of 3.98. On their own k-mesh, these sums have 0.45 states per eV and atom at the Fermi level.", "The resistivity times λ is 13.9 × 10⁻¹⁶ Ω m² in the ab plane and 20.8 along c, with a harmonic mean of 15.6."]}, "run_times": {"this_property": ["r²SCAN single point with band energies (10 atoms, 256 k-points, bands at 50 k-points): 27 s on 4 vCPUs (Intel Xeon).", "r²SCAN single point with band energies, 2 runs (10 atoms, 256 k-points): 10 s (bands at 126 k-points) and 31 s (bands at 320 k-points) on 16 vCPUs (AMD EPYC).", "BoltzTraP2, band interpolation and Boltzmann transport, 2 runs (10 atoms, 9 bands): 4 s (50 irreducible k-points) and 4 s (126 irreducible k-points) on 4 vCPUs (AMD EPYC).", "Together these used 13 vCPU-minutes."]}}